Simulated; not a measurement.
{"material": "amorphous Y₅₅Hf₄₅ oxynitride with 27% N", "nominal_atomic_percent": {"Hf": 17.86, "N": 16.28, "O": 44.03, "Y": 21.83}, "how_its_cells_were_made": "The learned potential PET-MAD-S 1.6 cooled 6 melts of about 101 atoms (starting temperature 4400 to 4500 K) at 96 to 290 K/ps, with its pressure corrected to DFT's, to 45% of their starting temperature, and then to 300 K in a few ps. VASP, in r²SCAN+rVV10 without spin, then relaxed each glass's atoms and volume at 0 K. Springs kept the hot anions from pairing. So fast a quench leaves more disorder than a real glass has, and the composition may really crystallise or unmix.", "cell": "Number 2 of 6. One cell's values scatter about the glass's.", "atoms_in_the_cell": {"Hf": 18, "N": 17, "O": 45, "Y": 23}, "structure": {"method": "A learned potential's quench, last relaxed in r²SCAN+rVV10 by our DFT code.", "cubic_cell_side_angstrom": 11.298, "positions_angstrom": {"Hf": [[10.75, 0.1, 10.17], [1.69, 3.64, 10.26], [10.18, 3.21, 8.6], [2.73, 7.2, 4.66], [4.92, 7.53, 7.57], [3.06, 3.21, 1.78], [2.44, 0.59, 11.05], [4.48, 9.59, 10.42], [5.22, 2.34, 9.99], [5.06, 0.29, 1.81], [10.9, 6.88, 4.71], [10.09, 9.74, 3.27], [5.29, 8.79, 3.86], [8.07, 9.09, 6.19], [7.11, 2.96, 6.47], [7.78, 8.95, 9.34], [1.33, 6.27, 7.35], [6.27, 3.37, 1.63]], "N": [[3.28, 8.93, 3.58], [9.06, 10.38, 4.95], [4.71, 4.06, 2.8], [2.23, 2.43, 3.51], [6.77, 1.46, 2.19], [4.33, 1.96, 0.62], [8.72, 2.3, 7.56], [9.73, 1.92, 10.13], [2.94, 7.67, 7.93], [3.19, 10.84, 9.45], [5.67, 8.99, 8.81], [2.5, 4.83, 0.5], [2.02, 4.97, 8.75], [8.87, 10.43, 10.32], [7.91, 7.3, 10.5], [1.1, 7.86, 5.71], [5.95, 7.13, 2.94]], "O": [[5.91, 10.51, 0.17], [7.82, 4.42, 2.33], [5.89, 1.36, 6.04], [0.77, 10.5, 3.1], [4.61, 7.3, 5.43], [3.34, 10.59, 1.05], [1.56, 2.21, 0.77], [0.42, 7.44, 8.79], [5.37, 4.1, 5.83], [2.32, 6.41, 2.89], [6.87, 7.1, 6.57], [11.09, 4.37, 10.37], [11.21, 7.91, 3.01], [1.09, 1.61, 9.72], [6.01, 5.42, 0.51], [10.87, 5.57, 6.49], [8.16, 2.08, 4.93], [3.4, 2.7, 9.26], [10.47, 3.23, 1.95], [3.68, 7.98, 0.15], [8.01, 4.65, 5.55], [11.1, 5.08, 3.87], [5.79, 0.74, 9.16], [4.47, 0.47, 3.77], [2.5, 5.35, 5.84], [0.88, 0.02, 6.0], [0.78, 10.79, 0.27], [8.75, 8.82, 2.07], [6.3, 10.12, 2.73], [0.21, 2.57, 7.21], [10.82, 2.17, 4.47], [6.21, 9.7, 5.52], [9.11, 7.51, 5.17], [7.72, 10.53, 7.62], [5.03, 5.92, 8.67], [6.02, 3.44, 8.39], [6.96, 3.11, 10.89], [11.29, 10.84, 8.39], [0.76, 7.34, 0.3], [9.7, 5.82, 0.89], [8.96, 8.18, 7.91], [3.27, 10.59, 6.57], [8.94, 4.97, 8.96], [9.69, 0.1, 2.23], [2.93, 2.55, 6.36]], "Y": [[10.13, 0.9, 6.09], [3.89, 4.19, 7.58], [2.47, 10.92, 4.51], [8.8, 6.1, 7.03], [7.96, 0.92, 9.12], [0.29, 1.42, 2.46], [7.04, 0.36, 4.3], [7.79, 6.84, 1.46], [9.28, 3.62, 3.82], [1.45, 9.37, 7.46], [0.5, 5.63, 1.73], [9.29, 3.63, 0.33], [1.93, 1.11, 7.72], [1.76, 8.96, 1.7], [4.29, 2.55, 4.62], [6.77, 5.32, 9.81], [7.97, 10.63, 1.13], [2.33, 6.83, 10.11], [5.26, 10.89, 7.34], [10.18, 6.72, 10.24], [1.12, 3.49, 5.26], [4.3, 6.22, 1.63], [6.21, 5.77, 4.74]]}}, "density": {"method": "The volume that VASP's r²SCAN+rVV10 gave after the learned potential's quench.", "known_error": "It was 4% from the measured density (root mean square) in 45 oxide glasses and dense films.", "g_per_cm3": 7.16}, "thermal_conductivity": {"method": "Calculated by the harmonic theory of Allen and Feldman, in r²SCAN+rVV10 without spin, by our plane-wave PAW DFT code. That relaxed the cell's atoms again at its volume, to 0.003 eV/Å, and found its force constants by perturbation theory, at 500 eV and Γ. They were interpolated to 4×4×4 wavevectors, with the long-ranged forces of the Born charges. A mode's diffusivity sums its couplings to the others by the heat flux, and we gave that sum's delta function a Gaussian's standard deviation of 0.99 meV, which is four spacings of the lower half of the modes. The modes have Bose–Einstein statistics, and the structure is frozen at every temperature. Anharmonicity, the long free paths of sound waves, any electrons' heat and a film's interfaces are left out.", "known_error": "It usually reads low, and it failed its check on films. For about 55 bulk oxide glasses at room temperature, it gave a median 0.8 of the measured value, and 0.65 to 1.1 for eight in ten. About a quarter of those were measured as diffusivities, which we multiplied by our own heat capacities. For 19 oxide and nitride films the median was 0.8 too, but that range was 0.5 to 1.6, and it predicted the changes between one laboratory's films no better than assuming none. In–Zn and In–Ga–Zn oxides read 0.45 to 0.75, and no oxide of Hf or Zr could be checked. Other temperatures are nearly unchecked, and the cold values can be much lower still, as Si₃N₄'s was at 100 K.", "at_300_k_w_per_m_k": 0.83, "along_x_y_and_z_at_300_k_w_per_m_k": [0.879, 0.774, 0.836], "by_temperature_w_per_m_k": {"100 K": 0.446, "150 K": 0.598, "200 K": 0.705, "250 K": 0.778, "300 K": 0.83, "400 K": 0.892, "500 K": 0.925, "600 K": 0.945}}, "dielectric_response": {"method": "Perturbation theory in r²SCAN+rVV10 by our DFT code, on a shifted 2×2×2 mesh, with the ions' part from the harmonic modes at Γ. One soft mode can dominate that part in a cell.", "known_error": "These weren't themselves checked against measurements. In 356 oxide cells both constants were a median 2% above those of a method in VASP, whose static constant erred by about 25% against measured oxides. That one was 1.6 to 1.8 times too high for five of nine films with much La or Zr, and only 0.4 to 0.6 of the four highest measured constants, those of Nb₂O₅, SrTa₂O₆, LaLuO₃ and a bismuth borate.", "electronic_dielectric_constant": 4.8, "static_dielectric_constant": 20.7, "mean_born_charges_e": {"Hf": 4.4, "N": -3.06, "O": -2.55, "Y": 3.81}}, "notes_on_the_results": {"remarks": ["1 of the 6 melts showed Bragg peaks at first, and ended amorphous only when cooled again, faster."]}, "run_times": ["r²SCAN+rVV10 relaxation, perturbation theory with a field and Allen–Feldman sums in our DFT code (103 atoms): 1,004 s on 16 vCPUs (Intel Xeon)."]}